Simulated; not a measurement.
{"formula": "BaSrPt2", "space_group": "Amm2", "property": "Bader charges", "method": {"name": "r²SCAN, with Bader's analysis of the density", "program": "our DFT code", "known_error": "In our tests on over 100 crystals, our DFT code's and VASP's mean charges of an element differed by 0.01 e in the median, and by about 0.3 e at most, in perchlorates, where our DFT code's match a calculation with all the electrons."}, "notes": ["A Bader charge is not an oxidation state: in a salt it's usually smaller, and in an alloy it also counts how the atoms share the space.", "Our own script averages the atoms' charges, and gives any maximum of the density on a bond between two like atoms of a non-metal or metalloid to those atoms.", "Electrons between the atoms, as in an electride, count as an atom's unless the density has a maximum there.", "The values leave out spin–orbit coupling."], "caution": "The crystal's structure or ground state is in some doubt; see the notes after the results.", "values": {"mean_charges_e": {"Ba": 1.21, "Sr": 1.37, "Pt": -1.29}, "mean_basin_volumes_Å3": {"Ba": 26.6, "Sr": 20.0, "Pt": 32.7}}, "structure": {"cell": {"a": 4.568, "b": 4.323, "c": 11.35}, "sites": [["Ba", "2a", 0, 0, 0], ["Sr", "2b", 0.5, 0, 0.2806], ["Pt", "2a", 0, 0, 0.7163], ["Pt", "2b", 0.5, 0, 0.5749]], "relaxed_in": "r²SCAN", "starting_structure": "a calculated one from the Alexandria database"}, "ground_state": {"method": "r²SCAN", "program": "our DFT code", "energy_above_hull_meV_per_atom": 54, "magnetic_order": "none"}, "notes_on_the_results": {"notes": ["The remaining notes are on the crystal's structure and ground state.", "Another structure of this formula, one from OQMD in space group P-6m2, lies 40 meV per atom below the crystal.", "The ground state's bands, in r²SCAN, touch or overlap only slightly, and that functional can close a real gap."]}, "run_times": {"this_property": ["Our DFT code, r²SCAN single point with Bader charges (4 atoms, 320 k-points): 21 s on 4 vCPUs (Intel Xeon)."]}}